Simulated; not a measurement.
{"fragment": "SiH2Cl2", "formula": "SiH2Cl2", "covered_by": "iPr-amd*, 2 in the cell, or 1.3 a nm²", "abbreviations": {"iPr-amd": "N,N'-diisopropylacetamidinate, C8H17N2"}, "face": "CoSi₂(111)", "about": "Part of a network of reactions for the thermal atomic layer deposition of CoSi2 on itself. The slab was cut from the crystal at rev-vdW-DF2's lattice (a = 5.349 Å), and is 10.7 Å thick, with its lowest 50% of atoms held and Si outermost. In rev-vdW-DF2 it had the lowest surface energy of 18 endings of 9 low-index faces that aren't polar, each in its smallest cell, at chemical potentials midway between those of the film's equilibria with its two neighbouring solids. In rev-vdW-DF2's tests of this slab with Cl, CO and an adatom, a finer k-mesh than the energies' moved an energy of adsorption by up to 0.02 eV (1.6%), a wider cell (where the site was the same) by 0.01 eV (1.2%), and more held layers by 0.09 eV (7.5%), where the percentages are of those energies' mean size.", "method": "Plane-wave PAW DFT in our DFT code. rev-vdW-DF2 made the structures and vibrations, from starts that learned potentials proposed, and r²SCAN+rVV10, optB88-vdW and RPBE are single points on those structures. optB88-vdW is close kin to rev-vdW-DF2, so their agreement shows little. RPBE has no dispersion, so it binds large fragments too weakly, to the slab and to each other. A star marks what is adsorbed. Energies are electronic, with no zero-point energy unless they say so. PET-MAD ran with D3 dispersion. The slab is Co48Si96, with its lowest 72 atoms held, in a cell of 1.49 nm² by 30 Å, with a dipole correction. Its k-mesh is 2×2 shifted for structures and 3×3 shifted for energies, which are extrapolated from a Gaussian smearing of 0.2 eV. Each energy had a search for lower electronic states. rev-vdW-DF2's also tested for a magnet, and the other methods have spin only where it found one. In a bond or a structure the slab's atoms are marked (s) and the layer's (l), and z is from the slab's highest atom under the layer alone. Atoms count as bonded within 1.22 times the sum of their covalent radii plus 0.1 Å, and hollows of different stacking aren't told apart. Wavenumbers are with the slab held still, so by the reduced mass the stretch of a bond to one of its atoms is too low, by up to about half where that atom is much the lighter. The layer is held still too, so the stretch of a heavy atom's bond to one of its light atoms can be several times too low. The layer's copies are spectators, and whatever the equation names is added to them. Every structure has that same count, which stay whole on the slab but are arranged anew, and its energy is taken against the layer alone, as its own search arranged it, which needn't be the lowest way. What is added can squeeze the spectators into the rest of a small cell, which can cost more than on a wide face at this coverage. Only a metal atom that is added, bare or in a complex, may bond to spectators, and not if one of its ligands is their like. Any other bond to one counts as another species, and so as another step. Whether such a layer would form, or last at a process's temperature, isn't tested here.", "the_layer_alone_in_rev-vdW-DF2": {"copies_by_their_bonds": {"N to 1 Co; N to 1 Si": 2}}, "known_errors": ["Against 9 binding energies of H, O and small molecules on Ru, Rh and Ir, derived from measurements, the mean absolute error was 0.33 eV (29% of the mean size) in rev-vdW-DF2, 0.49 (43%) in r²SCAN+rVV10, 0.33 (29%) in optB88-vdW and 0.29 (25%) in RPBE. In rev-vdW-DF2, all of them were too strong. RPBE's error is mostly that of NH₃ and two alkanes, which it binds too weakly or not at all. In rev-vdW-DF2, 7 differences between them of over 0.2 eV (0.61 on average) were 25% off, and 100% had the right sign. So rev-vdW-DF2 missed our pass mark (0.2 eV and 25%, with differences under 50% off and 85% right in sign). Trends between faces are barely tested. No measured case had a halogen, a precursor or a large ligand, or was on Mo or a compound.", "That check is of clean faces. Among spectators only two values were checked, water's binding among O on Ru and CO's barrier to burning among O on Rh (with 0.44 of a layer, against the measured 0.5), and the mean absolute error was 0.18 eV (20% of the mean size) in rev-vdW-DF2, 0.33 (37%) in r²SCAN+rVV10, 0.18 (21%) in optB88-vdW and 0.27 (30%) in RPBE. These are too few for a pass.", "A lower arrangement may exist. A fragment that is no step's reactant has seldom had such a start.", "Of 161 random states and tops on covered faces, a search twice as long from another seed found one lower by over 0.1 eV for 29 (18%), by 1.12 eV at most, and only a higher one for 25. It found one for 1 of the 2 that had none.", "In 14 random cases with no spin in the narrower cells, VASP's r²SCAN+rVV10 gave the saddles' heights over their two ends within 0.008 eV of this program's on average (1.0% of their mean size), and 0.04 eV at worst."], "search": "The learned potential PET-MAD relaxed 56 starts, and then 32 changes to the lowest. The starts brought the free molecule down onto the layer or into a hole in it, or took its poses from the clean face, so a lower form may lie behind a barrier. Another learned potential relaxed the lowest again. DFT relaxed 4 of the proposed structures.", "reaction": "SiH2Cl2(g) → SiH2Cl2*", "its_energy_eV": {"covered": {"rev-vdW-DF2": -0.36, "r²SCAN+rVV10": -0.37, "optB88-vdW": -0.51, "RPBE": 0.25, "range": "0.76 eV, 204% of their mean size (0.15 eV without RPBE)", "signs": "differ, but only by RPBE's"}, "clean": {"rev-vdW-DF2": -0.35, "r²SCAN+rVV10": -0.36, "optB88-vdW": -0.44, "RPBE": 0.18}}, "rise_from_the_clean_face_eV": {"rev-vdW-DF2": -0.01, "r²SCAN+rVV10": -0.01, "optB88-vdW": -0.06, "RPBE": 0.07, "range": "0.13 eV, of values near zero (0.05 eV without RPBE)", "signs": "differ, but only by RPBE's"}, "in_rev-vdW-DF2": {"bonded": "it lies clear of the slab", "bonded_on_the_clean_face": "no bond to the slab", "bonds_to_the_slab_Å": "none, and the nearest contact is 3.58 Å", "own_bonds_Å": {"Cl1–Si2": 2.05, "Si2–H3": 1.48, "Si2–H4": 1.48, "Si2–Cl5": 2.06}, "bader_charge_e": -0.02, "bader_charges_e": {"Cl1": -0.75, "Si2": 2.74, "H3": -0.64, "H4": -0.63, "Cl5": -0.75}, "work_function_eV": {"the_layer_alone": 3.42, "with_it": 3.47}, "wavenumbers_cm-1": "12 28 36 40 58 63 182 494 552 573 685 836 920 2190 2213", "to_the_nearest_spectators_Å": ["Cl1–H(l) 2.89", "Cl1–H(l) 3.31"], "structure_Å": "Cl1 0.00 0.00 3.28; Si2 -0.29 -0.72 5.18; H3 1.03 -0.87 5.85; H4 -1.04 -1.99 5.11; Cl5 -1.41 0.62 6.28; H(l) -2.29 1.76 3.47; H(l) -3.11 -0.94 2.69"}, "notes": ["Some of the clean face's values are from a cell of another width."], "run_times": ["a search for a fragment's layers with the learned potential PET-MAD (279 atoms): 5,493 s on 16 vCPUs (AMD EPYC).", "anneals by molecular dynamics, and relaxations with a learned potential, and not DFT (198 atoms): 154 s on one shared H100.", "relaxations with a learned potential, and not DFT, 2 runs (198 to 203 atoms): 2 s each on one shared H100.", "rev-vdW-DF2 relaxation of a slab in our DFT code, 8 runs (198 to 203 atoms): 214 to 1,325 s each on 16 vCPUs (AMD EPYC, Intel Xeon).", "rev-vdW-DF2 single point on a slab in our DFT code, with a search for lower electronic states, 3 runs (198 atoms): 85 to 1,160 s each on 16 vCPUs (AMD EPYC).", "a search for a fragment's poses with the learned potential PET-MAD (149 atoms): 615 s on 16 vCPUs (AMD EPYC).", "a search for a fragment's poses among spectators with the learned potential PET-MAD (203 atoms): 903 s on 16 vCPUs (AMD EPYC).", "r²SCAN+rVV10 single point on a slab in our DFT code, with a search for lower electronic states (198 atoms): 479 s on 16 vCPUs (Intel Xeon).", "optB88-vdW single point on a slab in our DFT code, with a search for lower electronic states (198 atoms): 148 s on 16 vCPUs (AMD EPYC).", "RPBE single point on a slab in our DFT code, with a search for lower electronic states (198 atoms): 284 s on 16 vCPUs (Intel Xeon).", "rev-vdW-DF2 single point on a slab in our DFT code, with a search for lower electronic states (203 atoms): 1,105 s on 32 vCPUs (Intel Xeon).", "rev-vdW-DF2 force constants of an adsorbate by finite differences in our DFT code (203 atoms): 2,172 s on 16 vCPUs (Intel Xeon).", "r²SCAN+rVV10 single point on a slab in our DFT code, with a search for lower electronic states (203 atoms): 613 s on 32 vCPUs (Intel Xeon).", "optB88-vdW single point on a slab in our DFT code, with a search for lower electronic states (203 atoms): 65 s on 32 vCPUs (AMD EPYC).", "RPBE single point on a slab in our DFT code, with a search for lower electronic states (203 atoms): 104 s on 32 vCPUs (Intel Xeon)."]}